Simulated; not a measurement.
{"formula": "YSnF7", "space_group": "P2_1/c", "property": "point defect", "of": {"defect": "interstitial H"}, "method": {"name": "r²SCAN supercell at one k-point, searched from several starting structures in PBEsol, corrected for its size, and set against HSE06's band edges", "program": "VASP 6.6.1, with our DFT code for the band edges and the permittivity, and pydefect 0.10.1 for the correction", "known_error": "Hydrogen's levels were 0.07 eV from measured ones on average in eight semiconductors, though in wide gaps it came out deep where a shallow state is also seen; formation energies were 0.5 eV off for Schottky and Frenkel pairs, nearly all in halides, and a like calculation of neutral oxygen vacancies was 0.8 eV off."}, "notes": ["Charges from +1 to −1 were calculated, in a supercell of 72 atoms whose images lie 10.5 Å apart. There, at one mean-value k-point, away from Γ, VASP relaxed eleven defect structures with PBEsol, and then, with r²SCAN, the best at each charge that the defect held. A relaxation stops, often at its first step in the second functional, once it is predicted to gain under 4 meV more in the first or 8 meV in the second, and that gain is counted. One that runs out of steps may have up to 50 meV left. The size correction (after Kumagai and Oba) uses a static permittivity of 5.8 to 6.6 by axis.", "Only its likeliest places were calculated, so a lower one may have been missed. Only the nearest neighbours are listed, so longer bonds may be left out. HSE06 often makes so wide a gap too narrow, by a few tenths of an eV or, in the widest, by over 2 eV, so levels may lie further from one edge or both than is given, and one just inside the true gap may be missed. The edges' error also passes into the formation energies of charged states, and of those with a shallow or localised carrier.", "The remaining notes are on the crystal's structure and ground state.", "The gap of a halide in r²SCAN is typically 25 to 35% too narrow, by our tests."], "caution": "Some of these results are doubtful; see the notes after them.", "structure": {"cell": {"a": 8.868, "b": 5.563, "c": 11.966, "beta": 117.62}, "sites": [["Y", "4e", 0.1866, 0.2416, 0.2654], ["Sn", "4e", 0.2719, 0.7433, 0.0431], ["F", "4e", 0.0226, 0.7415, 0.9462], ["F", "4e", 0.0327, 0.5864, 0.7332], ["F", "4e", 0.2558, 0.5448, 0.1741], ["F", "4e", 0.2723, 0.0252, 0.1426], ["F", "4e", 0.2782, 0.055, 0.4553], ["F", "4e", 0.2908, 0.5492, 0.4171], ["F", "4e", 0.479, 0.2268, 0.3605]], "relaxed_in": "r²SCAN", "starting_structure": "a calculated one from the Materials Project"}, "values": {"host_band_gap_eV": 7.67, "stable_charges": [1, -1], "transition_levels": [{"charges": "+1/-1", "above_valence_band_eV": 5.68, "below_conduction_band_eV": 1.99}], "formation_energy_with_fermi_level_at_valence_band_top_eV": {"+1": -3.39, "0": 2.64, "-1": 7.96}, "formation_energy_with_fermi_level_in_mid_gap_eV": 0.44, "growth_for_these_energies": {"favours_the_defect": "most", "chemical_potentials_from_elements_at_0_K_eV": {"H": -0.71}, "in_equilibrium_with": ["H₂ gas at 1000 K and 1 bar"]}, "capture_of_a_carrier": {"charge_before": -1, "captures": "hole", "zero_phonon_line_eV": 5.33, "relaxation_energy_eV": 3.29, "mean_phonon_energy_meV": null, "huang_rhys_factor": null, "classical_barrier_to_nonradiative_capture_eV": null, "emission_peak_if_radiative_eV": 2.04, "emission_width_at_300_K_eV": 1.1}}, "ground_state": {"method": "r²SCAN", "program": "our DFT code", "energy_above_hull_meV_per_atom": 0, "magnetic_order": "none"}, "notes_on_the_results": {"notes": ["Aligned by the mean electrostatic potential, HSE06's valence-band top lies 1.08 eV below r²SCAN's, and its conduction-band bottom 0.35 eV above r²SCAN's, whose gap is 6.24 eV with the supercell's settings. These values leave out spin–orbit coupling, which hardly changes the ground state's gap. Unless it is said below, a deep level stays put while those edges move, so its depth changes by that edge's shift.", "The level (+1/−1) takes more than one electron at once (negative U), and there the charge 0 lies 0.35 eV higher.", "At a charge of +1, it has 2 F at 1.16 Å. At a charge of −1, it has 1 Sn at 1.71 Å, and one F atom has moved 0.9 Å away from it.", "At a charge of −1 the defect can capture a hole from the valence-band top, which frees 5.33 eV. The atoms then rearrange, by 10.7 amu^½ Å in mass-weighted distance, and give 3.29 eV to phonons, so the emission peaks at 2.04 eV. Of that relaxation, 0.56 eV is the correction for the cell's size, mostly for the ions' polarisation beyond it. The motion and its forces are only those within the cell. An atom moves by 1.5 Å or more, so that distance is too long if a like site lies nearer. By the forces that set off that motion, the phonons' mean energy is 50 meV, and so the Huang–Rhys factor is 66. That makes the band 0.95 eV wide at half its height in the cold, and 1.10 eV at 300 K. The two states' parabolas cross 0.32 eV up, which is the classical barrier to capture without light. Any error in HSE06's gap passes into these energies. This capture is at the level (0/−1), 5.33 eV above the valence-band top and 2.34 eV below the conduction-band bottom. That isn't among the levels above, since the state at a charge of 0 misses being stable by 0.35 eV where it comes nearest. In that state, with one unpaired electron and 53% of the atoms' spin on one Sn, it has 1 F at 1.02 Å. One pair of parabolas doesn't describe so long a move, so the phonons' energy, the Huang–Rhys factor and the barrier can't be trusted. The hole is taken from its band's edge, though by this method it first traps itself in this crystal, by 1.95 eV, which would lower the zero-phonon line by as much. In our tests in GaN, this method's emission peaks were 0.15 to 0.9 eV too low.", "H₂ is taken as no richer than at 1000 K and 1 bar, and all else is at 0 K. Steam and hydrogen's other gaseous compounds are counted only as solids at 0 K, so in a crystal that hydrogen reduces easily the true formation energy is higher. With the Fermi level less than 3.39 eV above the valence-band top its energy is below zero, so it would form until it had pushed the Fermi level back."]}, "run_times": {"this_property": ["Our DFT code, r²SCAN single point (36 atoms, 24 k-points): 19 s on 4 vCPUs (Intel Xeon).", "Our DFT code, HSE06 single point (36 atoms, 12 k-points): 1.7 min on 16 vCPUs (Intel Xeon).", "Our DFT code, r²SCAN single point with band energies (36 atoms, 48 k-points, bands at 4 k-points): 18 s on 16 vCPUs (Intel Xeon).", "Our DFT code, r²SCAN DFPT Γ-point phonons, permittivity and Born charges with their ground state (36 atoms, 24 k-points, further k-points of its own for the field's response): 2.0 min on 16 vCPUs (AMD EPYC).", "pydefect, finite-size charge corrections, 12 runs: 2 to 3 s each on 4 vCPUs (AMD EPYC), summing to 28 s.", "Its runs, timed or not, include those on the perfect crystal, and any on an element, but not those behind its hull of competing phases."]}}